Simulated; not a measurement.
{"formula": "NbVWMo3", "space_group": "P2_1/m", "property": "relaxed structure and formation energy", "method": {"name": "r²SCAN", "program": "dft", "known_error": "On alloys and other crystals with few anions or none in our tests, it missed measured formation enthalpies by 0.05 eV per atom and volumes by 1.5% on average. Its competing phases and elements may have used any of our builds. Put on one zero, their energies agreed within 0.13 meV per atom in nine of ten, but about one magnetic run in fifty ended in another state."}, "notes": ["A learned potential took the relaxation's first steps, and DFT finished it. No distortion of lower symmetry was looked for, except any that an order of spins or orbitals brings, so the crystal may be unstable against one.", "The values with spin–orbit coupling rest on a further run, with no atom moved. All the others leave it out.", "The hull is built from a list of measured and predicted phases of these elements, in the same method. Most of those were relaxed by a learned potential and then loosely by DFT, which in a few left the potential's cell as it was.", "In our tests the cohesive energies of 22 transition metals missed by 0.4 eV per atom on average, and a compound carries its elements' errors in proportion.", "The states at the Fermi level are averaged over about 0.1 eV.", "A label such as Mo1 counts that element's sites, in the structure's order.", "The formation energy is relative to bcc Nb, bcc V, bcc W and bcc Mo.", "Our list of phases has no other structure of this formula, so none was compared."], "structure": {"cell": {"a": 7.032, "b": 3.148, "c": 8.935, "beta": 108.53}, "sites": [["Nb", "2e", 0.0007, 0.25, 0.1273], ["V", "2e", 0.6618, 0.25, 0.7882], ["W", "2e", 0.0001, 0.25, 0.6225], ["Mo", "2e", 0.3362, 0.25, 0.4585], ["Mo", "2e", 0.3403, 0.25, 0.9601], ["Mo", "2e", 0.6615, 0.25, 0.2922]], "relaxed_in": "r²SCAN", "before_relaxation": {"source": "a calculated one from the Alexandria database", "space_group": "P2_1/m", "cell": {"a": 7.062, "b": 3.168, "c": 8.982, "beta": 108.45}, "sites": [["Nb", "2e", 0.0009, 0.25, 0.1274], ["V", "2e", 0.6619, 0.25, 0.7884], ["W", "2e", 0.0002, 0.25, 0.6224], ["Mo", "2e", 0.3363, 0.25, 0.4583], ["Mo", "2e", 0.34, 0.25, 0.9602], ["Mo", "2e", 0.6612, 0.25, 0.292]]}}, "values": {"formation_energy_eV_per_atom": -0.071, "energy_above_hull_meV_per_atom": 49, "cohesive_energy_eV_per_atom": 6.06, "band_gap_eV": 0.0, "states_at_fermi_level_per_eV_per_atom": 0.5, "unenhanced_sommerfeld_coefficient_mJ_per_K2_per_mol_of_atoms": 1.18, "density_g_per_cm3": 10.9, "volume_Å3_per_atom": 15.63, "magnetic_order": "none", "formation_energy_with_spin_orbit_eV_per_atom": -0.066, "band_gap_with_spin_orbit_eV": 0.0, "states_at_fermi_level_with_spin_orbit_per_eV_per_atom": 0.5, "dimensions_of_bonding": 3, "is_polar": false, "nearest_neighbours_Å": {"Mo–Mo": 2.65, "V–Mo": 2.67, "W–W": 2.7, "Nb–W": 2.74}, "neighbours": {"Nb": "2 W at 2.74 Å, 3 V (2 at 2.75 and 1 at 3.20 Å), 4 Nb (2 at 2.76 and 2 at 3.15 Å) and 5 Mo (2 at 2.77 and 3 at 3.14 to 3.19 Å)", "V": "8 Mo (6 at 2.67 to 2.75 and 2 at 3.10 to 3.11 Å), 3 Nb (2 at 2.75 and 1 at 3.20 Å), 2 V at 3.15 Å and 1 W at 3.18 Å", "W": "4 W (2 at 2.70 and 2 at 3.15 Å), 2 Nb at 2.74 Å, 7 Mo (4 at 2.74 to 2.75 and 3 at 3.15 to 3.20 Å) and 1 V at 3.18 Å", "Mo1": "7 Mo (4 at 2.69 to 2.72 and 3 at 3.10 to 3.15 Å), 3 V (2 at 2.71 and 1 at 3.10 Å), 3 W (2 at 2.74 and 1 at 3.15 Å) and 1 Nb at 3.14 Å", "Mo2": "7 Mo (4 at 2.65 to 2.75 and 3 at 3.11 to 3.15 Å), 3 V (2 at 2.75 and 1 at 3.11 Å), 3 Nb (2 at 2.77 and 1 at 3.19 Å) and 1 W at 3.20 Å", "Mo3": "2 V at 2.67 Å, 8 Mo (4 at 2.72 to 2.75 and 4 at 3.10 to 3.15 Å), 3 W (2 at 2.75 and 1 at 3.15 Å) and 1 Nb at 3.18 Å"}, "lowest_mixture_of_other_formulas": [{"formula": "VMo2", "space_group": "I4/mmm", "share_of_atoms": 0.382, "formation_energy_eV_per_atom": -0.131, "structure_is_from": "Alexandria"}, {"formula": "Nb4Mo5", "space_group": "P-3m1", "share_of_atoms": 0.265, "formation_energy_eV_per_atom": -0.133, "structure_is_by_analogy": true}, {"formula": "NbWMo2", "space_group": "Fm-3m", "share_of_atoms": 0.196, "formation_energy_eV_per_atom": -0.107, "structure_is_from": "OQMD"}, {"formula": "VW3", "space_group": "Fm-3m", "share_of_atoms": 0.157, "formation_energy_eV_per_atom": -0.092, "structure_is_from": "the Materials Project"}], "energy_above_that_mixture_meV_per_atom": 49}, "notes_on_the_results": {"notes": ["No lower state came from starting with parallel or opposed spins."]}, "run_times": {"relaxation_and_ground_state": ["The learned potential PET-OMat, first guess at the structure, which DFT may not use (12 atoms): 13 s on 4 vCPUs (AMD EPYC).", "r²SCAN single point, 4 runs (12 atoms): from 14 s (160 k-points, light settings) to 19 s (48 k-points, spin-polarised) on 4 vCPUs (AMD EPYC), summing to 62 s.", "r²SCAN single point, 9 runs: from 12 s (12 atoms, 160 k-points, spin-polarised, light settings) to 33 s (24 atoms, 80 k-points, spin-polarised, light settings) on 16 vCPUs (AMD EPYC), summing to 2.8 min.", "r²SCAN relaxation, 2 runs (12 atoms, 6 steps): 17 s (192 k-points) and 42 s (480 k-points) on 16 vCPUs (AMD EPYC).", "r²SCAN single point with band energies (12 atoms, 264 k-points, bands at 342 k-points): 22 s on 16 vCPUs (AMD EPYC).", "r²SCAN single point with density of states (12 atoms, 108 k-points, 864-point k-mesh for the density of states): 12 s on 16 vCPUs (AMD EPYC).", "r²SCAN+SOC single point with density of states (12 atoms, 108 k-points, 864-point k-mesh for the density of states): 47 s on 16 vCPUs (AMD EPYC).", "Together these used 86 vCPU-minutes."]}}